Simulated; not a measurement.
{"step": "Pt(CH3)(cod)* → Pt(CH3)* + cod*", "abbreviations": {"cod": "1,5-cyclooctadiene, C8H12"}, "face": "PtSi(011)", "about": "Part of a network of reactions for the thermal atomic layer deposition of PtSi on itself. The slab was cut from the crystal at rev-vdW-DF2's lattice (a = 5.657, b = 3.626, c = 5.967 Å), and is 8.2 Å thick, with its lowest 50% of atoms held and Si outermost. In rev-vdW-DF2 it had the lowest surface energy of 37 endings of 9 low-index faces that aren't polar, each in its smallest cell, at chemical potentials midway between those of the film's equilibria with its two neighbouring solids. In rev-vdW-DF2's tests of this slab with Cl, CO and an adatom, a finer k-mesh than the energies' moved an energy of adsorption by up to 0.02 eV (1.4%), and more held layers by 0.11 eV (9.7%), where the percentages are of those energies' mean size.", "method": "Plane-wave PAW DFT in our DFT code. rev-vdW-DF2 made the structures and vibrations, from starts that learned potentials proposed, and r²SCAN+rVV10, optB88-vdW and RPBE are single points on those structures. optB88-vdW is close kin to rev-vdW-DF2, so their agreement shows little, and RPBE has no dispersion, so it binds large fragments too weakly. A star marks what is adsorbed. Each fragment is alone in its cell on a clean face, where a film that grows is crowded and rough. Energies are electronic, with no zero-point energy unless they say so. The slab is Pt48Si48, with its lowest 48 atoms held, in a cell of 1.58 nm² by 27.5 Å, with a dipole correction. Its k-mesh is 2×2 shifted for structures and 2×2 shifted for energies, which are extrapolated from a Gaussian smearing of 0.2 eV. Each energy had a search for lower electronic states. rev-vdW-DF2's also tested for a magnet, and the other methods have spin only where it found one. Wavenumbers are with the slab held still, so by the reduced mass the stretch of a bond to one of its atoms is too low, by up to about half where that atom is much the lighter. Reactants and products are each at their lowest found, and apart, from runs that aren't among those timed here. Atoms count as bonded within 1.22 times the sum of their covalent radii plus 0.1 Å, and hollows of different stacking aren't told apart.", "search": "The learned potential PET-MAD began 32 scans, and refined the lowest, which it also tried at 24 other places. Another learned potential climbed from 32 copies of the lowest tops. DFT tried 3 of the lowest paths, and a lower one may exist. Moves between sites and conformers are taken to be faster than the step. One calculator jumped between all these structures, which is the likely cause of any warning on its trajectory's energy.", "known_errors": ["Against 15 barriers of small molecules on Ru, Rh, Ir and NiAl, derived from measurements (three are those of functionals that match molecular beams, one of them RPBE), the mean absolute error was 0.41 eV (46% of the mean size) in rev-vdW-DF2, 0.50 (55%) in r²SCAN+rVV10, 0.35 (39%) in optB88-vdW and 0.16 (18%) in RPBE. On average rev-vdW-DF2 put the 7 from the gas 0.56 eV (77%) too low, the 5 splittings on the surface 0.29 eV (31%) too low and the 3 recombinations 0.28 eV (22%) too high. In rev-vdW-DF2, 29 differences between them of over 0.2 eV (0.87 on average) were 58% off, and 86% had the right sign. So rev-vdW-DF2 missed our pass mark (0.2 eV and 25%, with differences under 50% off and 85% right in sign). RPBE met it. Trends between faces are barely tested. No measured case had a halogen, a precursor or a large ligand, or was on Mo or a silicide.", "In all 26 whole reactions that were checked against tabulated enthalpies (of metal halides, carbonyls and RuO₄), all four methods put the way from the gaseous precursor to the film too far uphill, by a mean 1.6 to 1.9 eV a molecule (47% to 57% of the mean size). Their spread doesn't show this error, and how it's shared among the steps is unknown.", "A random 162 steps were searched again on PET-MAD alone, about three times as hard and from another seed. In rev-vdW-DF2 its top was over 0.1 eV lower (about 14% of a typical barrier) in 24, and that much higher in 11. Only 10 of the lower ones were converged saddles that lead to the products, and those were at most 0.5 eV lower.", "As a test of the program alone, VASP made r²SCAN+rVV10 single points on the same structures for 1099 steps of smaller fragments without spin. Its barriers differed from our DFT code's by a mean 0.004 eV (0.6% of their mean size), and by at most 0.03."], "outcome": "The top is a saddle that was converged on DFT's forces, with a negative curvature along its mode. DFT relaxations from its two sides gave the structures before and after it. Those could stop at 0.05 eV/Å, so either may be a shelf and no true minimum. It's the highest point of a path of several stages, not all of which DFT followed.", "top_above_the_reactants_eV": {"rev-vdW-DF2": 1.38, "r²SCAN+rVV10": 1.6, "optB88-vdW": 1.3, "RPBE": 1.42, "range": "0.30 eV, 21% of their mean size (0.30 eV without RPBE)"}, "reaction_energy_eV": {"rev-vdW-DF2": -0.33, "r²SCAN+rVV10": -0.35, "optB88-vdW": -0.35, "RPBE": -1.05, "range": "0.72 eV, 138% of their mean size (0.02 eV without RPBE)", "signs": "agree"}, "rates": {"about": "By transition-state theory, at kT/h over the highest in free energy of the top and the two sides, with no tunnelling, diffusion or count of equivalent paths. Where two fragments meet, a constant is per site, and is to be multiplied by both coverages. The adsorbate's atoms vibrate harmonically on a rigid slab, with imaginary modes and those under 50 cm⁻¹ raised to that, which understates the entropy of what is loosely bound.", "°C": [200, 300, 400], "forward": {"rev-vdW-DF2_zero_point_change_to_the_top_eV": -0.09, "rev-vdW-DF2_prefactor_over_the_top_at_300_°C_per_s": "1.6e+14", "log10_rate_constant_per_s": {"rev-vdW-DF2": [0.3, 2.9, 4.6], "r²SCAN+rVV10": [-2.0, 1.0, 3.0], "optB88-vdW": [1.2, 3.6, 5.2], "RPBE": [0.0, 2.6, 4.4], "range": [3.2, 2.6, 2.2], "range_without_RPBE": [3.2, 2.6, 2.2]}}, "backward": {"rev-vdW-DF2_zero_point_change_to_the_top_eV": -0.04, "rev-vdW-DF2_prefactor_over_the_top_at_300_°C_per_s": "3.9e+12", "log10_rate_constant_per_s": {"rev-vdW-DF2": [-5.2, -2.0, 0.2], "r²SCAN+rVV10": [-7.7, -4.1, -1.6], "optB88-vdW": [-4.6, -1.6, 0.6], "RPBE": [-13.3, -8.7, -5.5], "range": [8.7, 7.1, 6.1], "range_without_RPBE": [3.1, 2.5, 2.2]}}}, "in_rev-vdW-DF2": {"apart": {"Pt(CH3)(cod)*": "Pt to 1 Pt and 1 Si; C to 1 Si", "Pt(CH3)*": "Pt to 2 Pt and 2 Si", "cod*": "C to 1 Si (×2)"}, "along_the_path": {"before": {"eV_against_the_top_on_the_structures_mesh": -0.32, "parting_Pt1–C6_Å": 2.21, "bonded": "Pt to 3 Pt and 2 Si; C to 1 Si"}, "top": {"eV_against_the_top_on_the_structures_mesh": 0.0, "parting_Pt1–C6_Å": 2.83, "bonded": "Pt to 3 Pt and 2 Si; C to 1 Si"}, "after": {"eV_against_the_top_on_the_structures_mesh": -0.29, "parting_Pt1–C6_Å": 4.16, "bonded": "Pt to 3 Pt and 2 Si"}}, "at_the_top": {"bonds_to_the_slab_Å": {"Pt1–Si(s)": [2.32, 2.78], "Pt1–Pt(s)": [2.86, 2.89, 2.98], "C8–Si(s)": [2.0]}, "own_bonds_Å": {"Pt1–C2": 2.08, "C6–C8": 1.47, "C8–C10": 1.54, "C10–C13": 1.54, "C13–C16": 1.5, "C16–C18": 1.34, "C18–C20": 1.5, "C6–C23": 1.49, "C20–C23": 1.54}, "bader_charge_e": -0.85, "bader_charges_e": {"Pt1": -0.38, "C2": -0.12, "C6": -0.06, "C8": -0.51, "C10": 0.04, "C13": 0.05, "C16": -0.05, "C18": -0.05, "C20": 0.04, "C23": 0.06}, "work_function_eV": {"clean": 5.07, "with_it": 4.41}, "d_band_centre_of_the_bonded_atoms_when_clean_eV": -3.44, "largest_move_of_a_slab_atom_Å": 0.1, "wavenumbers_cm-1": "100i 47 56 67 77 82 100 108 111 134 160 172 197 206 267 293 331 410 437 487 516 590 628 676 695 742 763 767 818 821 870 876 950 955 978 999 1021 1070 1094 1135 1165 1172 1186 1202 1225 1246 1263 1289 1315 1320 1348 1356 1384 1390 1398 1408 1417 1433 1459 1653 2865 2878 2891 2905 2911 2920 2930 2949 2978 3002 3005 3015 3024 3028 3031", "structure_Å": "Pt1 0.00 0.00 0.84; C2 0.56 1.10 2.50; H3 0.89 2.10 2.19; H4 1.42 0.58 2.97; H5 -0.26 1.19 3.23; C6 0.41 -2.30 2.44; H7 1.24 -1.59 2.42; C8 0.78 -3.64 1.96; H9 1.88 -3.62 1.84; C10 0.47 -4.89 2.81; H11 0.74 -5.77 2.19; H12 1.18 -4.90 3.66; C13 -0.95 -5.11 3.38; H14 -1.04 -6.18 3.61; H15 -1.03 -4.60 4.35; C16 -2.09 -4.69 2.50; H17 -2.59 -5.48 1.93; C18 -2.57 -3.45 2.38; H19 -3.45 -3.33 1.72; C20 -2.12 -2.17 3.00; H21 -2.30 -1.35 2.27; H22 -2.78 -1.93 3.86; C23 -0.65 -2.03 3.45; H24 -0.48 -2.71 4.31; H25 -0.52 -1.01 3.84; Si(s) 0.02 0.32 -1.93; Pt(s) 0.85 -1.87 -1.15; Pt(s) 2.33 0.59 -0.92; Pt(s) -1.98 -0.96 -1.04; Si(s) -1.68 1.37 0.01; Si(s) 0.59 -4.03 0.01"}}, "run_times": ["a search for a fragment's poses with the learned potential PET-MAD (121 atoms): 934 s on 16 vCPUs (AMD EPYC).", "a search for a step's saddles with the learned potential PET-MAD (121 atoms): 3,461 s on 16 vCPUs (AMD EPYC).", "rev-vdW-DF2 search for a saddle and its ends in our DFT code, with the learned potential PET-MAD choosing the steps, 2 runs (121 atoms): 1,777 to 3,802 s each on 16 vCPUs (AMD EPYC).", "rev-vdW-DF2 relaxation of a slab in our DFT code (96 atoms): 43 s on 16 vCPUs (AMD EPYC).", "rev-vdW-DF2 single point on a slab in our DFT code, with a search for lower electronic states, 3 runs (96 to 121 atoms): 36 to 529 s each on 16 vCPUs (AMD EPYC, Intel Xeon).", "r²SCAN+rVV10 single point on a slab in our DFT code, with a search for lower electronic states, 2 runs (96 to 121 atoms): 139 to 218 s each on 16 vCPUs (AMD EPYC).", "optB88-vdW single point on a slab in our DFT code, with a search for lower electronic states, 2 runs (96 to 121 atoms): 39 to 170 s each on 16 vCPUs (AMD EPYC, Intel Xeon).", "RPBE single point on a slab in our DFT code, with a search for lower electronic states, 2 runs (96 to 121 atoms): 25 to 35 s each on 16 vCPUs (AMD EPYC).", "searches for saddles and their ends with a learned potential, and not DFT (121 atoms): 32 s on one shared H100.", "rev-vdW-DF2 force constants of an adsorbate by finite differences in our DFT code, 5 runs (121 atoms): 715 to 1,183 s each on 16 vCPUs (AMD EPYC, Intel Xeon)."]}